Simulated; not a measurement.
{"defect": "H in place of O", "place": "8.0 Å from the electrode's outer plane at interface 1, in the orthorhombic Hf₀.₅Zr₀.₅O₂", "stack": "orthorhombic Hf₀.₅Zr₀.₅O₂ between TiN(111) electrodes with 5.6 more O per nm²", "series": ["H in place of O, in a stack of orthorhombic Hf₀.₅Zr₀.₅O₂ between TiN(111) electrodes with 5.6 more O per nm², by its depth", "Impurities in place of O in the middle of the oxide, in a stack of orthorhombic Hf₀.₅Zr₀.₅O₂ between TiN(111) electrodes with 5.6 more O per nm², by the element", "H in place of O in the middle of the oxide, for orthorhombic Hf₀.₅Zr₀.₅O₂ between electrodes, by the electrode"], "model": "The clean cell has 374 atoms and an area of 160 Å², with sides of 15.2 and 10.5 Å. It repeats the electrode and the oxide with no vacuum, so it's a shorted capacitor with two interfaces, whose outer planes of metal are 18.1 Å apart. The electrode is 7 atomic planes of rock-salt TiN(111), ending in Ti. It's strained by +1.6% and +1.3% in the plane, to fit the oxide, which has r²SCAN's lattice. The oxide has 9 O atoms beyond its formula for each interface. Its interior is polarised across the layers, from interface 2 towards interface 1, and its planes of Hf and Zr alternate. From interface 1 to 2, its planes of 12 cations have 20, 24, 25, 24, 24, 24 and 21 O atoms before, between and after them. The oxide's first layer at interface 1 is polarised the other way, which makes a head-to-head wall about 5 Å in, with an extra O atom. The learned potential PET-MAD annealed its faces from 2200 K, with springs that kept the electrode whole and the layers from mixing. r²SCAN took the lowest of 3 such stacks, tried 14 local disturbances on it (none of the last round lowered it by over 0.06 eV), and relaxed its atoms and period. It is one model, and a real interface has many structures. The Zr atoms at the head-to-head wall can trap electrons, which then count in the charge state of a defect beside them.", "method": "Plane-wave PAW DFT, with waves that fade out about a cutoff of 510 eV and end at 561, a shifted 2×2×1 k-mesh and 0.2 eV of Gaussian smearing, extrapolated to none. The meta-GGA r²SCAN and the screened hybrid HSE06 each relaxed all the atoms, and the meta-GGA LAK is a single point on r²SCAN's structures. Each functional's last run had a search for lower electronic states, and a free spin unless a note says otherwise. A hybrid gives the oxide the widest gap of these, and is the least suited to the metal. The learned potential PET-MAD relaxed 14 starts at this site. r²SCAN relaxed 2 of the resulting forms, and then the lowest with its ions moved as for a higher and a lower charge. HSE06 began from r²SCAN's lowest, from any near rival of another charge, and with those moves if a level lay near the Fermi level. Before r²SCAN's lowest form was chosen, another learned potential relaxed 64 distortions of the best so far, and r²SCAN relaxed 3 of the new forms that it gave. The lattice is the clean stack's. Every formation energy includes r²SCAN's step to a 4×4×1 mesh, which is −0.00 eV. The oxide's band edges are its bulk's in the same functional, lined up by the potential at its inner atoms. The cell is neutral, so any charge on the defect comes from the electrodes, whose Fermi level sets it. Every value is for this cell's 6.3 × 10¹³ defects per cm², with no correction to a lone defect. Inside the oxide that density favours smaller charges, lowers a positive defect's levels and raises a negative one's. No value has vibrations or temperature.", "known_errors": "Against 10 measured barriers for electrons, in stacks with stoichiometric interfaces, HSE06 was 1.34 eV off on average (42% of their size), mostly too low. That failed our check, as it did no better between like cases than predicting no change. Against 8 measured barriers for electrons, in stacks with oxidised interfaces, HSE06 was 0.80 eV off on average (25% of their size), mostly too low. That failed our check, as it did no better between like cases than predicting no change. A defect's shift of the barrier had the measured sign in 9 of 9 cases in HSE06, as a median over sites, though 7 of those medians were under 0.1 eV. No formation energy or size of a shift was checked. Where this model's barriers differ from a real gate's, a defect inside the oxide can take another charge there, and its energy differs by about its charge times that. In r²SCAN, doubling the cell's area (at one k-point) lowered the formation energies of charged defects inside the oxide by 0.07 to 0.21 eV in HfO₂ (four cases, averaging 3.5% of their mean size) and by 0.4 to 0.5 eV in SiO₂ (three, 23%). It moved two in amorphous Al₂O₃ by −0.1 and +0.7 eV, the second of which had rebuilt the small cell's glass, and two at an interface by up to 0.06 eV. A harder search, from other random starts, agreed within 0.02 eV in 22 of 23 sampled cases, and lowered one O vacancy in a glass by 1.4 eV (23%). Both used only PET-MAD. Further starts from another learned potential lowered 5 of 50 cases by over 0.1 eV, by a median of 0.4 eV (19%) and up to 4.8, and the method says whether this case had those. No search annealed, so a lower form can still be missed, above all in a glass.", "notes": ["In r²SCAN O188 has left its site, 5.2 Å from the electrode's outer plane at interface 1, in the orthorhombic Hf₀.₅Zr₀.₅O₂, for a place 2.3 Å away and 6.7 Å from the electrode's outer plane at interface 1, in the orthorhombic Hf₀.₅Zr₀.₅O₂. So the values are of the defect together with that rearrangement.", "In LAK and r²SCAN the oxide's inner atoms hold a little charge at the Fermi level, in the tails of the electrode's states or in states of their own.", "The clean oxide has filled states of its own in its gap, 1.1 eV under the Fermi level in r²SCAN.", "With a free spin HSE06 makes a false magnet of this electrode (0.19 μB on its average atom), which its values here include.", "In HSE06 the spins of far atoms differ from the clean stack's, which adds noise to that energy."], "conventions": "A formation energy exchanges atoms with H₂ molecules and O₂ molecules. Edges and peaks count from the Fermi level, and the near atoms' places from the defect, with z rising through the oxide from interface 1 to 2. The barrier runs from the Fermi level to the oxide's conduction edge, and HSE06's is for its own relaxed stack. The bands' shift fades towards a far electrode because the two are shorted. A peak is one in the density of Kohn–Sham states on the oxide's atoms near the defect, between −5 and +2.8 eV, and isn't a charge transition level. An orbital of both spins that lay wholly on those atoms would count as two states. The defect's charge state counts from the clean site, and is inferred from the count of electrons, the spin and the electrode's gain of Bader electrons, where those agree. Other charge states are given if they were found within 0.7 eV in r²SCAN, or 0.35 in HSE06. The electrode's gain is a tenth to four fifths of the charge, since the oxide's polarisation offsets part of it, and its outer layer can take part.", "the_site_in_the_clean_stack_in_r²SCAN": [{"atom": "O224", "bonds_angstrom": ["Hf 2.04", "Zr 2.05", "Hf 2.09"], "bader_charge": -1.32}], "inferred_charge_state": {"HSE06": "−1", "LAK": "−1", "r²SCAN": "−1"}, "other_charge_states_found_eV_higher": {"LAK": {"0": 0.34}, "r²SCAN": {"0": 0.42}}, "electron_barrier_of_the_clean_interface_eV": {"HSE06": 0.48, "LAK": 0.12, "r²SCAN": 0.15}, "agreement_of_the_functionals": {"formation_energy": "the same sign in all, with a spread of 0.23 eV, or 5% of its mean size"}, "relaxed_structure": {"HSE06": {"bonds_angstrom": {"H375": {"Zr272": 2.03, "Hf233": 2.1, "Hf232": 2.2}}, "new_bonds_between_host_atoms_angstrom": {"O188–Zr197": 2.68, "O188–Hf233": 2.15}, "broken_bonds_angstrom": {"Hf164–O188": 4.03, "O188–Zr192": 4.03, "O188–Zr199": 4.05}, "largest_move_of_a_host_atom_angstrom": {"within 5 Å": 2.33, "beyond": 0.1}, "near_atoms_angstrom": {"H375": [0.0, 0.0, 0.0], "Zr272": [0.09, -0.09, 2.03], "O246": [-1.51, 1.11, 0.95], "Hf233": [0.02, 2.07, -0.38], "O188": [1.46, 0.82, -1.37], "Hf232": [-2.13, -0.43, -0.36], "O248": [-1.0, -1.75, 0.91], "O209": [-1.15, 1.01, -1.73], "O260": [1.77, -1.0, 1.22], "O259": [1.08, 1.68, 1.34], "O212": [-1.0, -1.62, -1.71], "Zr200": [0.46, -0.36, -2.7], "O223": [1.54, -1.95, -1.43], "Hf236": [2.88, -0.44, -0.52], "Hf234": [0.03, -3.06, -0.38], "O256": [-3.3, -0.92, 1.41], "O284": [-0.93, -1.42, 3.41]}}, "r²SCAN": {"bonds_angstrom": {"H375": {"Zr272": 2.03, "Hf233": 2.1, "Hf232": 2.2}}, "new_bonds_between_host_atoms_angstrom": {"O188–Zr197": 2.68, "O188–Hf233": 2.14}, "broken_bonds_angstrom": {"Hf164–O188": 4.03, "O188–Zr192": 4.03, "O188–Zr199": 4.05}, "largest_move_of_a_host_atom_angstrom": {"within 5 Å": 2.32, "beyond": 0.13}}}, "other_minima_without_the_electronic_search": {"HSE06": [{"eV_higher": 0.56, "bonded_to": "two Hf and one Zr", "spin_in_the_oxide_muB": 0.9}], "r²SCAN": [{"eV_higher": 0.41, "bonded_to": "two Hf and one Zr"}, {"eV_higher": 0.49, "bonded_to": "two Hf and one Zr", "spin_in_the_oxide_muB": 0.9}]}, "electrons": {"HSE06": {"oxide_edges_nearest_the_defect_in_the_clean_stack_eV": {"valence": -4.85, "conduction": 0.72}, "those_edges_as_the_layer_of_defects_shifts_them_eV": {"valence": -4.72, "conduction": 0.84}, "peaks_that_it_adds_in_that_gap": [{"eV": -3.72, "state": "filled", "states_on_the_near_atoms": 1.7, "mostly_on": ["H375", "O246", "O188"]}, {"eV": -1.29, "state": "filled", "states_on_the_near_atoms": 0.5, "mostly_on": ["Zr200", "O223", "Hf236", "O188"]}], "bader_electrons_gained_by_the_electrode": -0.46, "bader_charges": {"H375": -0.53, "Zr272": 2.68, "Hf233": 2.73, "Hf232": 2.74}, "their_changes_from_the_clean_stack": {"Zr272": -0.06, "Hf233": -0.05, "Hf232": -0.03}, "spin_on_the_near_atoms_muB": 0.0, "shift_of_the_oxide's_bands_eV_by_distance_from_that_interface": {"4 Å": 0.09, "6 Å": 0.11, "9 Å": 0.13, "12 Å": 0.11, "15 Å": 0.07}}, "LAK": {"oxide_edges_nearest_the_defect_in_the_clean_stack_eV": {"valence": -4.19, "conduction": 0.39}, "those_edges_as_the_layer_of_defects_shifts_them_eV": {"valence": -4.1, "conduction": 0.48}, "peaks_that_it_adds_in_that_gap": [{"eV": -3.33, "state": "filled", "states_on_the_near_atoms": 1.7, "mostly_on": ["H375", "O246", "O188"]}, {"eV": -1.16, "state": "filled", "states_on_the_near_atoms": 0.5, "mostly_on": ["Zr200", "Hf236", "O223", "O188"]}], "bader_electrons_gained_by_the_electrode": -0.37, "bader_charges": {"H375": -0.57, "Zr272": 2.67, "Hf233": 2.74, "Hf232": 2.76}, "their_changes_from_the_clean_stack": {"Zr272": -0.05, "Hf233": -0.04, "Hf232": -0.03}, "spin_on_the_near_atoms_muB": 0.0, "shift_of_the_oxide's_bands_eV_by_distance_from_that_interface": {"4 Å": 0.06, "6 Å": 0.08, "9 Å": 0.1, "12 Å": 0.08, "15 Å": 0.05}}, "r²SCAN": {"oxide_edges_nearest_the_defect_in_the_clean_stack_eV": {"valence": -4.05, "conduction": 0.4}, "those_edges_as_the_layer_of_defects_shifts_them_eV": {"valence": -3.96, "conduction": 0.49}, "peaks_that_it_adds_in_that_gap": [{"eV": -3.15, "state": "filled", "states_on_the_near_atoms": 1.7, "mostly_on": ["H375", "O246", "O188"]}, {"eV": -1.04, "state": "filled", "states_on_the_near_atoms": 0.5, "mostly_on": ["Zr200", "Hf236", "O223", "O188"]}], "bader_electrons_gained_by_the_electrode": -0.37, "bader_charges": {"H375": -0.53, "Zr272": 2.63, "Hf233": 2.69, "Hf232": 2.7}, "their_changes_from_the_clean_stack": {"Zr272": -0.06, "Hf233": -0.05, "Hf232": -0.03}, "spin_on_the_near_atoms_muB": 0.0, "shift_of_the_oxide's_bands_eV_by_distance_from_that_interface": {"4 Å": 0.06, "6 Å": 0.08, "9 Å": 0.1, "12 Å": 0.08, "15 Å": 0.05}}}, "run_times": ["search of the defect's forms with the learned potential PET-MAD (374 atoms): 331 s on 16 vCPUs (AMD EPYC).", "relaxation with r²SCAN, 3 runs (374 atoms): 123 to 4,142 s each on 32 vCPUs (AMD EPYC, AMD EPYC 9755).", "single point with r²SCAN, 2 runs (374 atoms): 703 to 991 s each on 32 vCPUs (AMD EPYC).", "relaxation with r²SCAN, 5 runs (374 atoms): 41 to 99 s each on one H100.", "relaxations with a learned potential, and not DFT (374 atoms): 15 s on one shared H100.", "single point with r²SCAN, 3 runs (374 atoms): 35 to 65 s each on one H100.", "single point with HSE06, 2 runs (374 atoms): 544 to 2,319 s each on one H200.", "relaxation with HSE06 (374 atoms): 435 s on one H200.", "relaxation with HSE06, 3 runs (374 atoms): 233 to 303 s each on one H100.", "single point with HSE06 (374 atoms): 609 s on one H100.", "single point with LAK (374 atoms): 1,137 s on 32 vCPUs (AMD EPYC).", "single point with LAK, 2 runs (374 atoms): 67 to 87 s each on one H100."]}